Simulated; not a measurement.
{"series": "AlN with 8 Mg on cation sites and 8 Zr on cation sites, in a cell of 48 formula units, as a film", "what_changes": "the strain", "about": "These values are gathered from the members' own records, and the series may have further members that aren't given here. A pair of members is compared in the methods that have both. The methods disagree on it if two put it in opposite orders, each by more than any stated margin, and it's otherwise too close to tell if one is within that margin. Signs are counted likewise. A percentage is null where the mean size is within the margin. Agreement between methods doesn't show that they're right.", "quantities": [{"quantity": "the wurtzite phase's gap, in eV", "methods_and_checks": ["DFT, from structures that the learned potential PET-MAD proposed. Each semilocal functional has its own relaxations, and any other method is a single point on those of r²SCAN+rVV10. A film is a bulk cell, strained from its own composition's stress-free wurtzite phase. The gap counts a defect's level. The nearest checks against measurements follow. The HSE06 gap, against AlScN, AlBN, AlYN and ZnMgO films: 12% off on 13 values (mark 10%); the changes are 39% off; 7 of 8 go the right way. This missed our marks."], "members": [{"member": "-3%", "r²SCAN+rVV10": 2.41, "r²SCAN": 2.42, "PBEsol": 2.04, "LDA": 2.03, "HSE06": 3.17}, {"member": "-2%", "r²SCAN+rVV10": 2.44, "r²SCAN": 2.45, "PBEsol": 2.06, "LDA": 2.05, "HSE06": 3.22}, {"member": "-1%", "r²SCAN+rVV10": 2.43, "r²SCAN": 2.45, "PBEsol": 2.06, "LDA": 2.04, "HSE06": 3.23}, {"member": "0%", "r²SCAN+rVV10": 2.37, "r²SCAN": 2.38, "PBEsol": 2.0, "LDA": 1.96, "HSE06": 3.16}, {"member": "1%", "r²SCAN+rVV10": 2.27, "r²SCAN": 2.29, "PBEsol": 1.9, "LDA": 1.85, "HSE06": 3.06}, {"member": "2%", "r²SCAN+rVV10": 2.16, "r²SCAN": 2.19, "PBEsol": 1.78, "LDA": 1.72, "HSE06": 2.95}, {"member": "3%", "r²SCAN+rVV10": 2.04, "r²SCAN": 2.08, "PBEsol": 1.64, "LDA": 1.56, "HSE06": 2.82}], "agreement": {"margin": 0.03, "all methods": {"on_each_member's_sign": {"agree": 7, "disagree": 0}, "on_each_pair's_order": {"agree": 17, "disagree": 0, "too_close_to_tell": 4}}, "r²SCAN against r²SCAN+rVV10": {"on_each_member's_sign": {"agree": 7, "disagree": 0}, "on_each_pair's_order": {"agree": 18, "disagree": 0, "too_close_to_tell": 3}, "mean_difference": 0.02, "mean_absolute_difference_as_percent_of_the_mean_size": 0.9, "mean_absolute_difference_in_changes_between_members_as_percent_of_their_mean_size": 7.4}, "PBEsol against r²SCAN+rVV10": {"on_each_member's_sign": {"agree": 7, "disagree": 0}, "on_each_pair's_order": {"agree": 18, "disagree": 0, "too_close_to_tell": 3}, "mean_difference": -0.377, "mean_absolute_difference_as_percent_of_the_mean_size": 16.4, "mean_absolute_difference_in_changes_between_members_as_percent_of_their_mean_size": 6.4}, "LDA against r²SCAN+rVV10": {"on_each_member's_sign": {"agree": 7, "disagree": 0}, "on_each_pair's_order": {"agree": 18, "disagree": 0, "too_close_to_tell": 3}, "mean_difference": -0.416, "mean_absolute_difference_as_percent_of_the_mean_size": 18.1, "mean_absolute_difference_in_changes_between_members_as_percent_of_their_mean_size": 22.9}, "HSE06 against r²SCAN+rVV10": {"on_each_member's_sign": {"agree": 7, "disagree": 0}, "on_each_pair's_order": {"agree": 17, "disagree": 0, "too_close_to_tell": 4}, "mean_difference": 0.784, "mean_absolute_difference_as_percent_of_the_mean_size": 34.1, "mean_absolute_difference_in_changes_between_members_as_percent_of_their_mean_size": 8.0}}}, {"quantity": "the barrier to uniform reversal by the layered hexagonal structure, in meV per formula unit", "methods_and_checks": ["DFT, from structures that the learned potential PET-MAD proposed. Each semilocal functional has its own relaxations, and any other method is a single point on those of r²SCAN+rVV10. A film is a bulk cell, strained from its own composition's stress-free wurtzite phase. A barrier is its top over the starting state, so it leaves out the larger climb from any lower structure on the way. Barriers have no measured values. The nearest checks against measurements follow, for r²SCAN+rVV10. The steepest slope of a uniform reversal's energy against its polarisation, in stress-free cells, against alloy films' coercive fields: 4.0 times as large on 9 values (mark 50%). This missed our marks. In clamped AlScN it's 6 times. Films switch by nuclei and moving walls. That slope's relative changes, against those of coercive fields: the changes are 39% off; 12 of 14 go the right way. This met our marks."], "members": [{"member": "-3%", "r²SCAN+rVV10": 476.4, "r²SCAN": 478.6, "PBEsol": 436.0, "LDA": 442.8, "HSE06": 466.3}, {"member": "-2%", "r²SCAN+rVV10": 396.4, "r²SCAN": 400.9, "PBEsol": 357.4, "LDA": 362.2, "HSE06": 387.7}, {"member": "-1%", "r²SCAN+rVV10": 322.5, "r²SCAN": 328.8, "PBEsol": 284.6, "LDA": 286.5, "HSE06": 315.5}, {"member": "0%", "r²SCAN+rVV10": 255.5, "r²SCAN": 263.1, "PBEsol": 219.1, "LDA": 218.5, "HSE06": 249.9}, {"member": "1%", "r²SCAN+rVV10": 194.9, "r²SCAN": 203.4, "PBEsol": 160.5, "LDA": 158.0, "HSE06": 190.6}, {"member": "2%", "r²SCAN+rVV10": 140.2, "r²SCAN": 149.1, "PBEsol": 108.4, "LDA": 104.3, "HSE06": 136.9}, {"member": "3%", "r²SCAN+rVV10": 90.9, "r²SCAN": 99.9, "PBEsol": 62.4, "LDA": 57.4, "HSE06": 88.6}], "agreement": {"margin": 2.0, "all methods": {"on_each_member's_sign": {"agree": 7, "disagree": 0}, "on_each_pair's_order": {"agree": 21, "disagree": 0}}, "r²SCAN against r²SCAN+rVV10": {"on_each_member's_sign": {"agree": 7, "disagree": 0}, "on_each_pair's_order": {"agree": 21, "disagree": 0}, "mean_difference": 6.71, "mean_absolute_difference_as_percent_of_the_mean_size": 2.5, "mean_absolute_difference_in_changes_between_members_as_percent_of_their_mean_size": 1.7}, "PBEsol against r²SCAN+rVV10": {"on_each_member's_sign": {"agree": 7, "disagree": 0}, "on_each_pair's_order": {"agree": 21, "disagree": 0}, "mean_difference": -35.5, "mean_absolute_difference_as_percent_of_the_mean_size": 13.2, "mean_absolute_difference_in_changes_between_members_as_percent_of_their_mean_size": 3.0}, "LDA against r²SCAN+rVV10": {"on_each_member's_sign": {"agree": 7, "disagree": 0}, "on_each_pair's_order": {"agree": 21, "disagree": 0}, "mean_difference": -35.3, "mean_absolute_difference_as_percent_of_the_mean_size": 13.2, "mean_absolute_difference_in_changes_between_members_as_percent_of_their_mean_size": 1.1}, "HSE06 against r²SCAN+rVV10": {"on_each_member's_sign": {"agree": 7, "disagree": 0}, "on_each_pair's_order": {"agree": 21, "disagree": 0}, "mean_difference": -5.9, "mean_absolute_difference_as_percent_of_the_mean_size": 2.2, "mean_absolute_difference_in_changes_between_members_as_percent_of_their_mean_size": 2.1}}}, {"quantity": "the barrier on the lowest free path found, in meV per formula unit", "methods_and_checks": ["DFT, from structures that the learned potential PET-MAD proposed. Each semilocal functional has its own relaxations, and any other method is a single point on those of r²SCAN+rVV10. A film is a bulk cell, strained from its own composition's stress-free wurtzite phase. A barrier is its top over the starting state, so it leaves out the larger climb from any lower structure on the way. On a free path the rows of atoms needn't reverse in step, so its barrier depends on the cell's size. The main method is r²SCAN+rVV10. The other methods have only the saddle that is highest in the main one. Barriers have no measured values. The nearest checks against measurements follow, for r²SCAN+rVV10. The steepest slope of a uniform reversal's energy against its polarisation, in stress-free cells, against alloy films' coercive fields: 4.0 times as large on 9 values (mark 50%). This missed our marks. In clamped AlScN it's 6 times. Films switch by nuclei and moving walls. That slope's relative changes, against those of coercive fields: the changes are 39% off; 12 of 14 go the right way. This met our marks."], "members": [{"member": "-3%", "r²SCAN+rVV10": 67.4, "r²SCAN": 65.2, "PBEsol": 65.2, "LDA": 66.8, "HSE06": 65.6}, {"member": "-2%", "r²SCAN+rVV10": 70.9, "r²SCAN": 66.4, "PBEsol": 69.0, "LDA": 72.9, "HSE06": 65.9}, {"member": "-1%", "r²SCAN+rVV10": 65.6, "r²SCAN": 62.7, "PBEsol": 65.1, "LDA": 66.8, "HSE06": 62.6}, {"member": "0%", "r²SCAN+rVV10": 61.0, "r²SCAN": 58.7, "PBEsol": 60.1, "LDA": 61.3, "HSE06": 58.5}, {"member": "1%", "r²SCAN+rVV10": 56.1, "r²SCAN": 54.5, "PBEsol": 54.2, "LDA": 54.7, "HSE06": 54.3}, {"member": "2%", "r²SCAN+rVV10": 52.0, "r²SCAN": 51.2, "PBEsol": 49.1, "LDA": 48.9, "HSE06": 50.9}, {"member": "3%", "r²SCAN+rVV10": 44.4, "r²SCAN": 44.5, "PBEsol": 39.5, "LDA": 38.4, "HSE06": 43.5}], "agreement": {"margin": 2.0, "all methods": {"on_each_member's_sign": {"agree": 7, "disagree": 0}, "on_each_pair's_order": {"agree": 19, "disagree": 0, "too_close_to_tell": 2}}, "r²SCAN against r²SCAN+rVV10": {"on_each_member's_sign": {"agree": 7, "disagree": 0}, "on_each_pair's_order": {"agree": 19, "disagree": 0, "too_close_to_tell": 2}, "mean_difference": -2.03, "mean_absolute_difference_as_percent_of_the_mean_size": 3.4, "mean_absolute_difference_in_changes_between_members_as_percent_of_their_mean_size": 15.6}, "PBEsol against r²SCAN+rVV10": {"on_each_member's_sign": {"agree": 7, "disagree": 0}, "on_each_pair's_order": {"agree": 20, "disagree": 0, "too_close_to_tell": 1}, "mean_difference": -2.17, "mean_absolute_difference_as_percent_of_the_mean_size": 3.6, "mean_absolute_difference_in_changes_between_members_as_percent_of_their_mean_size": 14.6}, "LDA against r²SCAN+rVV10": {"on_each_member's_sign": {"agree": 7, "disagree": 0}, "on_each_pair's_order": {"agree": 20, "disagree": 0, "too_close_to_tell": 1}, "mean_difference": -1.09, "mean_absolute_difference_as_percent_of_the_mean_size": 3.5, "mean_absolute_difference_in_changes_between_members_as_percent_of_their_mean_size": 28.6}, "HSE06 against r²SCAN+rVV10": {"on_each_member's_sign": {"agree": 7, "disagree": 0}, "on_each_pair's_order": {"agree": 19, "disagree": 0, "too_close_to_tell": 2}, "mean_difference": -2.3, "mean_absolute_difference_as_percent_of_the_mean_size": 3.9, "mean_absolute_difference_in_changes_between_members_as_percent_of_their_mean_size": 14.0}}}, {"quantity": "the polarisation that reverses by the layered hexagonal structure, in μC/cm²", "methods_and_checks": ["DFT, from structures that the learned potential PET-MAD proposed. Each semilocal functional has its own relaxations, and any other method is a single point on those of r²SCAN+rVV10. A film is a bulk cell, strained from its own composition's stress-free wurtzite phase. The nearest checks against measurements follow, for r²SCAN+rVV10. The polarisation, against the remanent one of AlScN, AlBN, AlYN, AlGdN, GaScN and ZnMgO films: 7% off on 15 values (mark 10%); the changes are 37% off; 6 of 6 go the right way. This met our marks."], "members": [{"member": "-3%", "r²SCAN+rVV10": 132.7, "r²SCAN": 132.5, "PBEsol": 131.9, "LDA": 133.7}, {"member": "-2%", "r²SCAN+rVV10": 126.9, "r²SCAN": 126.8, "PBEsol": 126.0, "LDA": 127.5}, {"member": "-1%", "r²SCAN+rVV10": 121.0, "r²SCAN": 121.1, "PBEsol": 119.8, "LDA": 121.1}, {"member": "0%", "r²SCAN+rVV10": 114.9, "r²SCAN": 115.2, "PBEsol": 113.4, "LDA": 114.3}, {"member": "1%", "r²SCAN+rVV10": 108.5, "r²SCAN": 109.0, "PBEsol": 106.5, "LDA": 107.1}, {"member": "2%", "r²SCAN+rVV10": 101.7, "r²SCAN": 102.5, "PBEsol": 99.0, "LDA": 99.2}, {"member": "3%", "r²SCAN+rVV10": 94.2, "r²SCAN": 95.3, "PBEsol": 90.2, "LDA": 89.9}], "agreement": {"margin": 0.3, "all methods": {"on_each_member's_sign": {"agree": 7, "disagree": 0}, "on_each_pair's_order": {"agree": 21, "disagree": 0}}, "r²SCAN against r²SCAN+rVV10": {"on_each_member's_sign": {"agree": 7, "disagree": 0}, "on_each_pair's_order": {"agree": 21, "disagree": 0}, "mean_difference": 0.357, "mean_absolute_difference_as_percent_of_the_mean_size": 0.4, "mean_absolute_difference_in_changes_between_members_as_percent_of_their_mean_size": 3.4}, "PBEsol against r²SCAN+rVV10": {"on_each_member's_sign": {"agree": 7, "disagree": 0}, "on_each_pair's_order": {"agree": 21, "disagree": 0}, "mean_difference": -1.87, "mean_absolute_difference_as_percent_of_the_mean_size": 1.6, "mean_absolute_difference_in_changes_between_members_as_percent_of_their_mean_size": 7.8}, "LDA against r²SCAN+rVV10": {"on_each_member's_sign": {"agree": 7, "disagree": 0}, "on_each_pair's_order": {"agree": 21, "disagree": 0}, "mean_difference": -1.01, "mean_absolute_difference_as_percent_of_the_mean_size": 1.3, "mean_absolute_difference_in_changes_between_members_as_percent_of_their_mean_size": 13.2}}}]}